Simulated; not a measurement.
{"conductor": "Cu (fcc)", "boundary": "Σ3 (112)[1-10] symmetric tilt boundary", "disorientation_deg": 60.0, "guest": "H", "series": ["The resistance that guests add to the Σ3 (112)[1-10] symmetric tilt boundary of Cu (fcc)", "The resistance that H adds to conductors' grain boundaries"], "method": "Landauer transmission at zero bias between two semi-infinite perfect crystals, from plane-wave PAW DFT in our DFT code, in r²SCAN, PBEsol and LAK (the meta-GGA of Lebeda, Aschebrock and Kümmel), all on one structure. The junction's potential comes from a slab of 80 atoms, with about 15 Å or more of each crystal, k-points that span 38 Å or more, a Gaussian smearing of 0.1 eV and no search for lower electronic states. Each crystal's potential comes from a bulk run of its own. The plane waves fade out smoothly around 510 eV in r²SCAN, 480 eV in PBEsol and 570 eV in LAK. The conductance per area, G, is averaged over the electrons' energies at 300 K, with the atoms at rest, and is summed over 2,070 inequivalent k-points in r²SCAN, which the program refined. With G₁ and G₂ the perfect crystals' ballistic conductances, the specific resistance is 1/G − (1/G₁ + 1/G₂)/2, a formula that takes the arriving electrons' directions to be randomised. 1 fΩ m² is 10⁻¹⁵ Ω m². Those sizes and methods are of the cell with 6.39 guests per nm². The clean boundary has the same cutoffs, in its own repeat.", "structure_found_by": "The clean boundary is flat, ordered and at 0 K. 1,000 trials on interatomic potentials, ranked by the learned potential PET-MAD, proposed its forms. r²SCAN relaxed the best in a periodic bicrystal, whose boundaries are about 21 Å apart, and this is the lowest that ended soundly, or the simplest that ties with it. It was then set between two perfect crystals at r²SCAN's lattice, which were held at the offset of that bicrystal's grains, and r²SCAN relaxed the 27 Å between them again, in a slab with about 7 Å or more of each. At 1.6 guests per nm², a learned potential proposed the guest's sites, r²SCAN relaxed 16 of them, and the lowest sound one was taken. Each denser cell starts from that site in a smaller repeat, with no new search, so it needn't be the lowest form at its coverage, and whether it would form wasn't calculated. Every cell was relaxed as a bicrystal with guests at one of its two boundaries, whose grains could part and slide, and then between perfect crystals as the clean one was. The guests are an ordered array, and not a random one. The dilute guest had no moment over 0.1 μB, so no cell has spin.", "tests": "On 15 ordered grain boundaries in 11 conductors, 25 Å of each crystal in the slab changed the resistance by at most 0.5%. Relaxing a region about 10 Å thicker around each of those boundaries changed its resistance by at most 2%. As a second code, SIESTA with TBtrans repeated 200 of our smaller ordered boundaries in PBEsol, on the same structures and by the same formula. Of those, 95 had a guest, and 183 were drawn at random. It gave no result on 2 more. Our DFT code's whole resistance differed from SIESTA's by a median 1.3%, and by at most 20%. In seven null tests, in which the guest was the host's own atom in a shaken supercell, the resistance came within 1.5% of the clean boundary's, and our margin for a real change is twice that. Without the refined run, what the guests add in the main method moved by a median 0.2% of the clean boundary's resistance, and by at most 3%, in 51 cells of 19 cases. A null test at copper's coherent twin was then 3.6% off, so without that run the margin is 7% at a boundary that reflects under a tenth.", "lab_check": "We found no usable measurement of what a known amount of an impurity adds to a boundary's resistance. On elemental metals' clean boundaries this method missed its lab check, as in earlier studies, since real polycrystals resisted up to several times as much.", "the_dilute_site": {"about": "In r²SCAN, PBEsol and RPBE, on r²SCAN's structures, scaled to each method's lattice, at a fixed length and at 0 K. A negative energy favours the boundary over the guest's lowest site in the bulk. In 20 tests, twice the area moved such an energy by about 0.04 eV on average (3 to 6% of the mean size), and by 0.2 eV at most. The lab check above isn't of these energies.", "sort": "an added atom", "distance_from_the_boundary's_plane_A": 1.35, "segregation_energy_eV": {"r²SCAN": -0.07, "PBEsol": -0.06, "RPBE": -0.05}}, "by_coverage": [{"guests_per_nm2": 1.6, "guests'_spacing_along_their_rows_and_between_those_A": [8.0, 7.8], "doubts": ["Some of these results are doubtful; see the notes after them."], "results": {"r²SCAN": {"specific_resistance_fOhm_m2": 0.148, "conductance_per_fOhm_m2": 0.9657, "perfect_crystal's_ballistic_conductance_per_fOhm_m2": 1.13, "percent_of_channels_reflected": 14.3, "program's_estimate_of_the_k_sum's_error_in_the_conductance_percent": 0.4}, "PBEsol": {"specific_resistance_fOhm_m2": 0.143, "conductance_per_fOhm_m2": 0.9714, "perfect_crystal's_ballistic_conductance_per_fOhm_m2": 1.13, "percent_of_channels_reflected": 13.9, "program's_estimate_of_the_k_sum's_error_in_the_conductance_percent": 0.4}, "LAK": {"specific_resistance_fOhm_m2": 0.156, "conductance_per_fOhm_m2": 0.9578, "perfect_crystal's_ballistic_conductance_per_fOhm_m2": 1.13, "percent_of_channels_reflected": 14.9, "program's_estimate_of_the_k_sum's_error_in_the_conductance_percent": 0.4}}, "clean_boundary's_specific_resistance_fOhm_m2": {"r²SCAN": 0.105, "PBEsol": 0.104, "LAK": 0.109}, "added_resistance_fOhm_m2": {"r²SCAN": 0.043, "PBEsol": 0.039, "LAK": 0.046}, "added_as_percent_of_the_clean": {"r²SCAN": 41, "PBEsol": 37, "LAK": 43}, "agreement": "All 3 methods with a value have it raise the resistance, by 37% to 43%.", "in_r²SCAN": {"guest's_neighbours_within_1.25_times_its_shortest_bonds_A": {"Cu": [1.73, 1.79, 1.79, 1.81, 1.81]}, "widening_over_the_clean_boundary_A": 0.04, "grains'_slide_from_the_start_A": 0.1, "largest_change_in_a_distance_under_3.5_A_from_the_start_A": 0.11, "guest's_Bader_charge_e": -0.27}, "notes_on_the_results": {"doubts": ["In r²SCAN and PBEsol and LAK this cell or the clean one lacks the second, refined self-consistent run, so their difference is less sure."]}}, {"guests_per_nm2": 3.19, "guests'_spacing_along_their_rows_and_between_those_A": [5.1, 6.2], "doubts": ["Some of these results are doubtful; see the notes after them."], "results": {"r²SCAN": {"specific_resistance_fOhm_m2": 0.187, "conductance_per_fOhm_m2": 0.9311, "perfect_crystal's_ballistic_conductance_per_fOhm_m2": 1.13, "percent_of_channels_reflected": 17.4, "program's_estimate_of_the_k_sum's_error_in_the_conductance_percent": 0.5}, "PBEsol": {"specific_resistance_fOhm_m2": 0.178, "conductance_per_fOhm_m2": 0.9396, "perfect_crystal's_ballistic_conductance_per_fOhm_m2": 1.13, "percent_of_channels_reflected": 16.7, "program's_estimate_of_the_k_sum's_error_in_the_conductance_percent": 0.5}, "LAK": {"specific_resistance_fOhm_m2": 0.197, "conductance_per_fOhm_m2": 0.9207, "perfect_crystal's_ballistic_conductance_per_fOhm_m2": 1.13, "percent_of_channels_reflected": 18.2, "program's_estimate_of_the_k_sum's_error_in_the_conductance_percent": 0.4}}, "clean_boundary's_specific_resistance_fOhm_m2": {"r²SCAN": 0.105, "PBEsol": 0.104, "LAK": 0.109}, "added_resistance_fOhm_m2": {"r²SCAN": 0.082, "PBEsol": 0.074, "LAK": 0.088}, "added_as_percent_of_the_clean": {"r²SCAN": 78, "PBEsol": 71, "LAK": 81}, "agreement": "All 3 methods with a value have it raise the resistance, by 71% to 81%.", "in_r²SCAN": {"guest's_neighbours_within_1.25_times_its_shortest_bonds_A": {"Cu": [1.72, 1.78, 1.78, 1.81, 1.81]}, "widening_over_the_clean_boundary_A": 0.08, "grains'_slide_from_the_start_A": 0.11, "largest_change_in_a_distance_under_3.5_A_from_the_start_A": 0.26, "guest's_Bader_charge_e": -0.27}, "notes_on_the_results": {"doubts": ["In r²SCAN and PBEsol and LAK this cell or the clean one lacks the second, refined self-consistent run, so their difference is less sure."]}}, {"guests_per_nm2": 6.39, "guests'_spacing_along_their_rows_and_between_those_A": [2.5, 6.2], "doubts": ["Some of these results are doubtful; see the notes after them."], "results": {"r²SCAN": {"specific_resistance_fOhm_m2": 0.279, "conductance_per_fOhm_m2": 0.8573, "perfect_crystal's_ballistic_conductance_per_fOhm_m2": 1.13, "percent_of_channels_reflected": 23.9, "program's_estimate_of_the_k_sum's_error_in_the_conductance_percent": 0.3}, "PBEsol": {"specific_resistance_fOhm_m2": 0.262, "conductance_per_fOhm_m2": 0.8714, "perfect_crystal's_ballistic_conductance_per_fOhm_m2": 1.13, "percent_of_channels_reflected": 22.8, "program's_estimate_of_the_k_sum's_error_in_the_conductance_percent": 0.3}, "LAK": {"specific_resistance_fOhm_m2": 0.299, "conductance_per_fOhm_m2": 0.8423, "perfect_crystal's_ballistic_conductance_per_fOhm_m2": 1.13, "percent_of_channels_reflected": 25.2, "program's_estimate_of_the_k_sum's_error_in_the_conductance_percent": 0.3}}, "clean_boundary's_specific_resistance_fOhm_m2": {"r²SCAN": 0.105, "PBEsol": 0.104, "LAK": 0.109}, "added_resistance_fOhm_m2": {"r²SCAN": 0.174, "PBEsol": 0.158, "LAK": 0.189}, "added_as_percent_of_the_clean": {"r²SCAN": 166, "PBEsol": 151, "LAK": 174}, "agreement": "All 3 methods with a value have it raise the resistance, by 151% to 174%.", "in_r²SCAN": {"guest's_neighbours_within_1.25_times_its_shortest_bonds_A": {"Cu": [1.74, 1.84, 1.84, 1.91, 1.91]}, "widening_over_the_clean_boundary_A": 0.24, "grains'_slide_from_the_start_A": 0.26, "largest_change_in_a_distance_under_3.5_A_from_the_start_A": 0.99, "guest's_Bader_charge_e": -0.28}, "notes_on_the_results": {"doubts": ["From its start at the searched site the grains slid by 0.3 Å, and neighbours' distances changed by up to 1.0 Å. So the boundary has changed its form, and the added resistance includes that.", "In r²SCAN and PBEsol and LAK this cell or the clean one lacks the second, refined self-consistent run, so their difference is less sure."]}}], "the_boundary": {"about": "In r²SCAN, for the clean boundary in the periodic bicrystal. A bond joins atoms within 3.05 Å. An atom is disturbed if its neighbours lie, as a root mean square, over a tenth of the shortest bond from their places in either grain.", "lattice_constants_A": [3.576, 3.576, 3.576], "energy_J_m2": 0.663, "excess_volume_A3_per_A2": 0.1, "repeat's_area_A2": 15.7, "the_boundary's_plane_is": "no mirror or glide plane", "disturbed_atoms_per_nm2": 57.5, "net_bonds_missing_per_nm2": 6.4, "shortest_distances_A": {"bicrystal": {"Cu–Cu": 2.41}, "bulk": {"Cu–Cu": 2.53}}}, "structure_at_6.39_guests_per_nm2": {"guest's_place_among_the_atoms_between_counted_from_0": 17, "repeat_in_the_plane_A": [[2.5284, 0.0, 0.0], [0.0, 6.1932, 0.0]], "lower_crystal": {"fills_the_heights_below_A": 7.465, "vectors_A": [[-2.5284, 0.0, 0.0], [0.0, -6.1932, 0.0], [1.2642, -2.0644, 0.7299]], "atoms_A": [["Cu", -0.002, 2.629, 10.749]]}, "atoms_between_A": [["Cu", -0.002, 4.696, 7.832], ["Cu", 1.262, 2.635, 8.558], ["Cu", -0.002, 0.572, 9.286], ["Cu", 1.262, 4.703, 10.024], ["Cu", -0.002, 2.641, 10.743], ["Cu", 1.262, 0.575, 11.473], ["Cu", -0.002, 4.709, 12.219], ["Cu", 1.262, 2.647, 12.924], ["Cu", -0.002, 0.582, 13.66], ["Cu", 1.262, 4.718, 14.424], ["Cu", -0.002, 2.656, 15.092], ["Cu", 1.262, 0.586, 15.849], ["Cu", -0.002, 4.735, 16.649], ["Cu", 1.262, 2.66, 17.229], ["Cu", -0.002, 0.6, 18.066], ["Cu", 1.262, 4.8, 18.912], ["Cu", -0.002, 2.654, 19.336], ["H", -0.002, 4.163, 20.194], ["Cu", 1.262, 0.766, 20.316], ["Cu", 1.262, 3.464, 21.326], ["Cu", -0.002, 5.576, 21.999], ["Cu", 1.263, 1.425, 22.721], ["Cu", -0.002, 3.491, 23.483], ["Cu", 1.263, 5.562, 24.19], ["Cu", -0.002, 1.435, 24.929], ["Cu", 1.263, 3.501, 25.664], ["Cu", -0.002, 5.564, 26.38], ["Cu", 1.263, 1.435, 27.118], ["Cu", -0.001, 3.498, 27.85], ["Cu", 1.263, 5.562, 28.572], ["Cu", -0.001, 1.433, 29.308], ["Cu", 1.263, 3.497, 30.036], ["Cu", -0.001, 5.561, 30.764], ["Cu", 1.263, 1.432, 31.496], ["Cu", -0.001, 3.496, 32.223], ["Cu", 1.263, 5.561, 32.955], ["Cu", -0.001, 1.432, 33.683], ["Cu", 1.263, 3.496, 34.413]], "upper_crystal": {"fills_the_heights_above_A": 34.778, "vectors_A": [[2.5284, 0.0, 0.0], [0.0, 6.1932, 0.0], [-1.2642, 2.0644, 0.7299]], "atoms_A": [["Cu", -0.001, 3.495, 32.224]]}}, "run_times": ["r²SCAN relaxation between two leads, in our DFT code (57 atoms): 13 s on one H200.", "r²SCAN relaxation of a bicrystal and its third vector, in our DFT code, 4 runs (116 to 233 atoms): 107 to 2,334 s each on 32 vCPUs (AMD EPYC, Intel Xeon).", "r²SCAN relaxation between two leads, in our DFT code, 3 runs (58 to 229 atoms): 426 to 792 s each on 32 vCPUs (AMD EPYC 9755, Intel Xeon).", "r²SCAN transmission in our DFT code, 3 runs (80 to 317 atoms): 76 to 262 s each on one H100.", "PBEsol transmission in our DFT code, 3 runs (80 to 317 atoms): 69 to 255 s each on one H100.", "LAK transmission in our DFT code, 3 runs (80 to 317 atoms): 79 to 298 s each on one H100.", "r²SCAN transmission in our DFT code (79 atoms): 717 s on 32 vCPUs (AMD EPYC 9755).", "PBEsol transmission in our DFT code (79 atoms): 996 s on 32 vCPUs (AMD EPYC 9755).", "LAK transmission in our DFT code (79 atoms): 373 s on 32 vCPUs (AMD EPYC).", "r²SCAN relaxation of a bicrystal and its third vector, in our DFT code, 2 runs (58 to 59 atoms): 205 to 351 s each on 16 vCPUs (Intel Xeon)."]}